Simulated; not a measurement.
{"formula": "Ca8Mg2Au", "space_group": "C2/m", "property": "orbital make-up of the electronic states", "method": {"name": "r²SCAN, with Löwdin's projections of the states", "program": "our DFT code", "known_error": "In our tests on 61 crystals, our DFT code and VASP agreed within 0.05 eV on a centre and 1 point on a share nine times in ten, but another choice of orbitals often changes a share by 10 to 60% of itself, and typically moves a centre by 0.1 eV, or by 0.3 for an early metal's d and 0.7 for a metal's p."}, "notes": ["Our DFT code projects the states on free atoms' orbitals, made orthogonal by Löwdin's method, and our own script averages over energy, so counts and shares are approximate.", "A shell's centre is the mean energy of the middle 80% of its filled states, over all its element's atoms, and its marks are the means around their 10% and 90% points. Its count includes its share of the bonds, so a formally empty shell has one too.", "Energies are from the Fermi level, and states are counted down to −12 eV. A shell may have gaps between its marks, so its centre is a mean and needn't be a level. Weight in a distant band can pull a mark far out, and the centre too.", "Densities of states are of both spins, and are converged to about 5%, except beside narrow peaks and in dips. Those at the Fermi level are averaged over about 0.1 eV, so beside a steep edge they take in its tail.", "The rest of the states lies in shells that aren't named, such as most elements' outer s, or in no orbital, as between the atoms. Most metals' empty p shells aren't projected on, so their neighbours' counts and shares take in part of that weight.", "The empty d shell of Ca is projected on for the shares, and not for the counts.", "The d shell of Ca is wide enough to take in part of the neighbours' states, so its weight at the Fermi level can be too high.", "These states are calculated without spin–orbit coupling, which would split Au 5d."], "structure": {"cell": {"a": 19.369, "b": 5.733, "c": 7.315, "beta": 109.35}, "sites": [["Ca", "4i", 0.0929, 0, 0.4212], ["Ca", "4i", 0.145, 0, 0.9555], ["Ca", "4i", 0.2936, 0, 0.7135], ["Ca", "4i", 0.4836, 0, 0.2158], ["Mg", "4i", 0.3191, 0, 0.2801], ["Au", "2a", 0, 0, 0]], "relaxed_in": "r²SCAN", "starting_structure": "a calculated one from the Alexandria database"}, "values": {"filled_shells": {"Au 5d": {"electrons_per_atom": 9.8, "centre_eV": -4.71, "lower_mark_eV": -4.9, "upper_mark_eV": -4.6}}, "states_at_the_fermi_level_per_eV_per_atom": 1.08, "mean_states_per_eV_per_atom_in_ranges_from_the_fermi_level": {"−1.5 to 0 eV": 0.63, "−0.3 to 0 eV": 0.97, "0 to 0.3 eV": 1.0, "0 to 1.5 eV": 0.98}, "shares_at_the_fermi_level_percent": {"Ca 3d": 63, "the rest": 37}, "states_at_the_fermi_level_per_eV_per_atom_of_its_element": {"Ca 3d": 0.94, "Au 5d": 0.037}}, "ground_state": {"method": "r²SCAN", "program": "our DFT code", "energy_above_hull_meV_per_atom": 52, "magnetic_order": "none"}, "notes_on_the_results": {"notes": ["Within 1.5 eV of the Fermi level the density of states, per eV and atom and averaged over about 0.1 eV, is highest (1.26) at +1.40 eV. Within 1.5 eV of the Fermi level it is lowest (0.37) at the lower end of that range."]}, "run_times": {"this_property": ["Our DFT code, r²SCAN single point with density of states, 2 runs (11 atoms, 245 k-points, 1,440-point k-mesh for the density of states): 56 to 63 s each on 16 vCPUs (AMD EPYC).", "Of these, the runs added for the analysis of the shells (methods run: r²SCAN) used 17 vCPU-minutes.", "Of these, the runs added for the analysis of the Fermi level (methods run: r²SCAN) used 15 vCPU-minutes.", "A calculation may also rest on runs that weren't added for it."]}}